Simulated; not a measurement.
{"formula": "CeNi2As2", "space_group": "P4/nmm", "property": "altermagnetism and spin splitting", "method": {"name": "r²SCAN", "program": "dft", "known_error": "Its classing of a given order agreed with a second analysis for all 137 antiferromagnets in our tests, so it is as sure as the calculated order and structure."}, "notes": ["In the calculated order, spins are opposed in half of the Ce–Ce pairs at 4.22 Å and in half at 5.46 Å. The real crystal's pattern can be another.", "The remaining notes are on the crystal's structure and ground state.", "r²SCAN leaves the 4f electron of trivalent Ce at the Fermi level, which can make an insulator a metal. A partly filled 4f shell has several states in r²SCAN, and a calculation can end in one that is up to 0.1 eV per atom above the lowest.", "r²SCAN can give a metal moments that are too large, or that the real one lacks, and can choose the wrong order."], "caution": "The crystal's structure or ground state is in some doubt; see the notes after the results.", "structure": {"origin_choice": 2, "cell": {"a": 4.221, "c": 9.289}, "sites": [["Ce", "2c", 0.25, 0.25, 0.2459], ["Ni", "2a", 0.75, 0.25, 0], ["Ni", "2c", 0.25, 0.25, 0.6151], ["As", "2b", 0.75, 0.25, 0.5], ["As", "2c", 0.25, 0.25, 0.8709]], "relaxed_in": "r²SCAN", "starting_structure": "a calculated one from the Materials Project"}, "values": {"is_altermagnet": false, "largest_spin_moment_within_a_sphere_μB": 0.87}, "ground_state": {"method": "r²SCAN", "program": "dft", "energy_above_hull_meV_per_atom": 0, "magnetic_order": "antiferromagnetic"}, "notes_on_the_results": {"notes": ["It isn't an altermagnet, since a translation takes one spin's atoms to the other's, which makes the two spins' bands the same at every k-point. None of the orders that were searched is one.", "The remaining notes are on the crystal's structure and ground state.", "One compound that might be among its lowest competing phases, Ce₆Ni₂₀As₁₃ (from the Materials Project, space group P-6, with 39 atoms in its primitive cell), went uncalculated, so the energy above the hull may be too low.", "Learned potentials relaxed some other structures of this formula and put them higher, and DFT didn't calculate them, so one may still be lower.", "In its magnetic order, a distortion strains the crystal by up to 0.6% and shifts atoms by up to 0.03 Å, which is averaged out in the structure that is given."]}}